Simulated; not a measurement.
{"property": "core-level binding energies and their shifts (XPS)", "molecule": "Ta(NtBu)(NEtMe)3", "molecule_name": "(tert-butylimido)tris(ethylmethylamido)tantalum", "structure_from": "One conformer of a single free molecule, which r²SCAN+rVV10 in our DFT code relaxed from the learned potential OrbMol's. Some such vapours are largely dimers, and some of these compounds may never have been made.", "series": ["Core levels of compounds of Ta, as free molecules, changing the ligands"], "definition": "A binding energy is the energy that takes one electron out of that atom's core shell, with the other electrons relaxed and the nuclei held, as in the main line of an X-ray photoelectron spectrum (XPS). It counts from the vacuum level. A shift is this line less the other, so that a positive one is a higher binding energy. Its initial-state part is the change in the depth of the shell's Kohn–Sham level without a hole, and its final-state part is the rest, which is negative where the hole is better screened. Satellites, multiplets and vibrations are left out.", "method": "Plane-wave PAW DFT in VASP 6.6.1, in r²SCAN, HSE06, RPBE and PBEsol, all on that one structure, with a cutoff of 450 eV, real-space projectors, Gaussian smearing of 0.05 eV and a cube 20 Å wide, with the Coulomb kernel cut off. The PAW files are Ta_pv, C, N_GW and H. Each energy is the difference of two self-consistent total energies, with and without the hole (ΔSCF). The hole is spherical and has no spin, and the rest of the core is frozen. The runs have no spin. The electron leaves the molecule. With a hole the bands' fillings are held, with few or no empty bands, so VASP's warnings of too few bands and of their order are expected. The energy is minimised until a step gains under 3 meV, or for at most 40 steps (twice, if those still gain over 30), in PBEsol from the ground state's orbitals, and then in each other functional from the last one's. That aims at the state which grows out of the ground state, though where the hole pulls an empty level down, electrons can drift into it. Charges are Bader's, from critic2, and count the hole's own. They're only a rough guide to a shift, since a hole makes its atom's basin swell, and the border between two atoms of one element moves easily.", "scale": "The calculation gives only differences, so each functional is made to match one measured line of each element, which no shift depends on: Ta 4f7/2 at 21.6 eV from the Fermi level in tantalum (as given by the X-Ray Data Booklet), with HSE06 made to match r²SCAN on TaCl5 gas instead; C 1s at 290.84 eV in CH4 gas (as given by Wang and Chong, 2025); N 1s at 405.52 eV in NH3 gas (as given by Jana and Herbert, 2023). ", "known_errors": "Our lab check was on free molecules. r²SCAN missed 90 measured shifts between two gases or two atoms of one by 0.14 eV on average, or 7% of their mean size (HSE06 by 0.16 eV, RPBE by 0.21 eV and PBEsol by 0.17 eV), and by 0.8 at most, and had the right sign in 86 of the 86 of 0.2 eV or more. That met our own marks. It didn't cover all of this molecule's elements. A transition metal's own line in a compound is less sure: r²SCAN missed 6 measured shifts of Ti, Cr, Fe and Co between gases by 0.45 eV on average, or 18% (HSE06 by 0.30 eV). The scale of Ta is set in a metallic crystal, and carries over to other materials less well. On such scales r²SCAN's binding energies of gases were off from measurements by -0.1 to +0.1 eV for Sn, -1.2 to -0.3 eV for Ti, -1.1 to -0.3 eV for Cr, +0.3 to +0.4 eV for Fe and +0.2 to +0.9 eV for Co (at most 0.3%), and no other element was tested. A distance between such a line and another element's has that error too, and shifts between like compounds should be surer. On the molecules by which we chose the PAW files, r²SCAN's shifts differed on average from those of all-electron PySCF, whose whole core relaxes, by 0.19 eV for Ta (6%; 3 molecules; 0.07 eV in the final-state part alone), 0.05 eV for C (1%; 10 molecules; 0.03 eV in the final-state part alone) and 0.04 eV for N (1%; 8 molecules; 0.02 eV in the final-state part alone). A line also depends on its structure: bonds 0.02 Å shorter moved one molecule's Hf 4f by 0.22 eV.", "lines": [{"line": "Ta 4f7/2", "atom": "Ta1", "which_is": "Ta bonded to 4 N", "atoms_like_it_with_itself": 1, "bond_lengths_ang": {"N": [1.78, 1.98, 1.99, 2.02]}, "binding_energy_eV": {"r²SCAN": 28.94, "HSE06": 28.83, "RPBE": 28.59, "PBEsol": 28.55}, "shifts": [{"from": "free TaCl5's Ta bonded to 5 Cl", "eV": {"r²SCAN": -4.9, "HSE06": -5.02, "RPBE": -4.71, "PBEsol": -4.7}, "initial-state_part_in_r²SCAN_eV": -4.66, "final-state_part_in_r²SCAN_eV": -0.24}], "in_r²SCAN": {"bader_charge_without_and_with_the_hole_e": [2.41, 2.17]}}, {"line": "C 1s", "atom": "C2", "which_is": "C bonded to 3 H and C", "atoms_like_it_with_itself": 3, "bond_lengths_ang": {"H": [1.09, 1.09, 1.09], "C": [1.53]}, "binding_energy_eV": {"r²SCAN": 289.69, "HSE06": 289.72, "RPBE": 289.66, "PBEsol": 289.74}, "shifts": [{"from": "free CH4's C bonded to 4 H", "eV": {"r²SCAN": -1.15, "HSE06": -1.12, "RPBE": -1.18, "PBEsol": -1.1}, "initial-state_part_in_r²SCAN_eV": -0.06, "final-state_part_in_r²SCAN_eV": -1.09}], "in_r²SCAN": {"bader_charge_without_and_with_the_hole_e": [-0.04, -1.05]}}, {"line": "C 1s", "atom": "C3", "which_is": "C bonded to N and 3 C", "atoms_like_it_with_itself": 1, "bond_lengths_ang": {"N": [1.43], "C": [1.53, 1.53, 1.53]}, "binding_energy_eV": {"r²SCAN": 290.77, "HSE06": 290.85, "RPBE": 290.71, "PBEsol": 290.9}, "shifts": [{"from": "free CH4's C bonded to 4 H", "eV": {"r²SCAN": -0.07, "HSE06": 0.01, "RPBE": -0.13, "PBEsol": 0.06}, "initial-state_part_in_r²SCAN_eV": 1.43, "final-state_part_in_r²SCAN_eV": -1.5}], "in_r²SCAN": {"bader_charge_without_and_with_the_hole_e": [0.49, -0.64]}}, {"line": "N 1s", "atom": "N4", "which_is": "N bonded to C and Ta", "atoms_like_it_with_itself": 1, "bond_lengths_ang": {"C": [1.43], "Ta": [1.78]}, "binding_energy_eV": {"r²SCAN": 401.55, "HSE06": 401.61, "RPBE": 401.47, "PBEsol": 401.77}, "shifts": [{"from": "free NH3's N bonded to 3 H", "eV": {"r²SCAN": -3.97, "HSE06": -3.91, "RPBE": -4.05, "PBEsol": -3.75}, "initial-state_part_in_r²SCAN_eV": -1.02, "final-state_part_in_r²SCAN_eV": -2.95}], "in_r²SCAN": {"bader_charge_without_and_with_the_hole_e": [-1.3, -1.15]}}, {"line": "C 1s", "atom": "C5", "which_is": "C bonded to 3 H and C", "atoms_like_it_with_itself": 3, "bond_lengths_ang": {"H": [1.09, 1.09, 1.09], "C": [1.52]}, "binding_energy_eV": {"r²SCAN": 290.07, "HSE06": 290.08, "RPBE": 290.02, "PBEsol": 290.08}, "shifts": [{"from": "free CH4's C bonded to 4 H", "eV": {"r²SCAN": -0.78, "HSE06": -0.76, "RPBE": -0.82, "PBEsol": -0.76}, "initial-state_part_in_r²SCAN_eV": 0.14, "final-state_part_in_r²SCAN_eV": -0.92}], "in_r²SCAN": {"bader_charge_without_and_with_the_hole_e": [0.02, -1.09], "range_of_the_like_atoms'_initial-state_shifts_from_this_one_eV": [-0.05, 0.04]}}, {"line": "C 1s", "atom": "C6", "which_is": "C bonded to 2 H, N and C", "atoms_like_it_with_itself": 3, "bond_lengths_ang": {"H": [1.1, 1.1], "N": [1.45], "C": [1.52]}, "binding_energy_eV": {"r²SCAN": 290.81, "HSE06": 290.85, "RPBE": 290.71, "PBEsol": 290.81}, "shifts": [{"from": "free CH4's C bonded to 4 H", "eV": {"r²SCAN": -0.03, "HSE06": 0.01, "RPBE": -0.13, "PBEsol": -0.03}, "initial-state_part_in_r²SCAN_eV": 1.13, "final-state_part_in_r²SCAN_eV": -1.16}], "in_r²SCAN": {"bader_charge_without_and_with_the_hole_e": [0.4, -0.73], "range_of_the_like_atoms'_initial-state_shifts_from_this_one_eV": [-0.1, 0.01]}}, {"line": "N 1s", "atom": "N7", "which_is": "N bonded to 2 C and Ta", "atoms_like_it_with_itself": 3, "bond_lengths_ang": {"C": [1.45, 1.46], "Ta": [1.99]}, "binding_energy_eV": {"r²SCAN": 402.97, "HSE06": 403.01, "RPBE": 402.9, "PBEsol": 403.15}, "shifts": [{"from": "free NH3's N bonded to 3 H", "eV": {"r²SCAN": -2.55, "HSE06": -2.51, "RPBE": -2.62, "PBEsol": -2.37}, "initial-state_part_in_r²SCAN_eV": -0.1, "final-state_part_in_r²SCAN_eV": -2.45}], "in_r²SCAN": {"bader_charge_without_and_with_the_hole_e": [-1.29, -1.19], "range_of_the_like_atoms'_initial-state_shifts_from_this_one_eV": [-0.07, 0.21]}}, {"line": "C 1s", "atom": "C8", "which_is": "C bonded to 3 H and N", "atoms_like_it_with_itself": 3, "bond_lengths_ang": {"H": [1.09, 1.1, 1.1], "N": [1.45]}, "binding_energy_eV": {"r²SCAN": 290.86, "HSE06": 290.89, "RPBE": 290.77, "PBEsol": 290.83}, "shifts": [{"from": "free CH4's C bonded to 4 H", "eV": {"r²SCAN": 0.02, "HSE06": 0.05, "RPBE": -0.07, "PBEsol": -0.01}, "initial-state_part_in_r²SCAN_eV": 1.11, "final-state_part_in_r²SCAN_eV": -1.09}], "in_r²SCAN": {"bader_charge_without_and_with_the_hole_e": [0.36, -0.73], "range_of_the_like_atoms'_initial-state_shifts_from_this_one_eV": [-0.13, 0.2]}}], "agreement_of_the_functionals": {"shifts_whose_sign_they_agree_on": 5, "shifts_whose_sign_they_disagree_on": 0, "other_shifts_within_0.1_eV_of_zero_in_one_or_more": 3, "their_mean_span": "0.18 eV, or 11% of the shifts' mean size"}, "structure": {"about": "In Å. The atoms with lines are numbered.", "atoms": ["Ta1 0.00 0.00 0.00", "C2 2.25 -3.20 -0.97", "C3 1.57 -2.78 0.33", "N4 0.80 -1.59 0.10", "C5 -2.99 -2.34 -0.89", "C6 1.91 1.68 1.78", "N7 0.42 0.73 -1.81", "C8 0.16 2.12 -2.10", "C 0.62 -3.90 0.79", "C 2.62 -2.53 1.41", "H 0.14 -3.61 1.73", "H 1.17 -4.83 0.95", "H -0.15 -4.07 0.04", "H 3.18 -3.44 1.63", "H 2.14 -2.18 2.33", "H 3.33 -1.76 1.08", "H 2.91 -2.41 -1.33", "H 2.85 -4.11 -0.83", "H 1.51 -3.40 -1.75", "C -2.62 -1.63 0.41", "N -1.94 -0.36 0.19", "C -2.83 0.72 -0.19", "H -2.09 -2.54 -1.47", "H -3.67 -1.74 -1.50", "H -3.49 -3.28 -0.68", "H -1.96 -2.27 0.99", "H -3.52 -1.45 1.01", "H -3.58 0.92 0.59", "H -3.37 0.52 -1.13", "H -2.27 1.66 -0.34", "C 2.89 1.42 0.65", "N 0.54 1.32 1.43", "C -0.39 1.78 2.45", "H 3.91 1.67 0.97", "H 2.65 2.03 -0.22", "H 2.88 0.37 0.35", "H 2.22 1.13 2.68", "H 1.93 2.75 2.04", "H -0.36 2.87 2.55", "H -1.41 1.48 2.20", "H -0.15 1.35 3.43", "C 2.50 0.33 -3.14", "C 1.03 0.01 -2.93", "H 2.90 -0.22 -3.99", "H 2.67 1.40 -3.33", "H 3.08 0.06 -2.25", "H 0.91 -1.06 -2.75", "H 0.47 0.25 -3.85", "H -0.56 2.23 -2.92", "H -0.25 2.63 -1.22", "H 1.07 2.67 -2.38"]}, "run_times": ["the ground state of a molecule in VASP, in PBEsol and then RPBE and then r²SCAN and then HSE06 (51 atoms): 696 s on 16 vCPUs (AMD EPYC).", "a core hole of a molecule in VASP, in PBEsol and then RPBE and then r²SCAN and then HSE06, 8 runs (51 atoms): 415 to 872 s each on 16 vCPUs (AMD EPYC, Intel Xeon)."]}